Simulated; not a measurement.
{"formula": "MgHgZn2Se4", "space_group": "I-42m", "property": "Seebeck coefficient against doping and temperature", "of": {"carriers": "electrons"}, "method": {"name": "Boltzmann equation at a constant relaxation time, on HSE06's bands with spin–orbit coupling, as our own script fitted them to its levels and r²SCAN's", "program": "The DFT code and BoltzTraP2 26.3.1"}, "notes": ["BoltzTraP2 interpolated the bands from 93 k-points that symmetry leaves distinct, and misses further points near the edges by about 1 meV.", "Each mass is that of one parabolic band with as many electrons and the same conductivity or Seebeck coefficient.", "The values without an axis are for grains of all orientations side by side.", "While one sign of carrier conducts, the coefficient depends on how the relaxation time changes with energy, and not on its length. The second set of values has scattering in proportion to the density of states, which in doped crystals missed measurements by more, nearly always falling short, and sometimes had the wrong sign.", "The highest power factor is sought among the dopings of 10¹⁷ to 10²¹ per cm³ that give the coefficient the carriers' own sign, and leave the Fermi level within 0.5 eV of the gap.", "Doping only moves the Fermi level in the static crystal's bands, which is crude at 10²¹ per cm³. Phonon drag and polarons are left out, and whether the crystal can be so doped or so heated isn't calculated.", "The remaining notes are on the crystal's structure and ground state.", "The gap in r²SCAN+rVV10 is typically 20 to 30% too narrow, by our tests.", "With spin–orbit coupling a gap in r²SCAN+rVV10 is usually too narrow, so it needn't be nearer the real one than the gap without."], "caution": "Some of these results are doubtful; see the notes after them.", "values": {"net_doping_per_cm3": [1e+18, 1e+19, 1e+20, 1e+21], "seebeck_coefficient_microvolt_per_K": {"300 K": [-248, -90, -24, null], "600 K": [-338, -157, -48, null], "900 K": [-393, -205, -71, null]}, "seebeck_coefficient_with_scattering_by_density_of_states_microvolt_per_K": {"300 K": [-199, -56, -6, null], "600 K": [-283, -109, -14, null], "900 K": [-334, -149, -25, null]}, "seebeck_coefficient_by_axis_microvolt_per_K": {"a": {"300 K": [-248, -90, -24, null], "600 K": [-338, -157, -48, null], "900 K": [-393, -205, -71, null]}, "c": {"300 K": [-248, -90, -24, null], "600 K": [-338, -157, -47, null], "900 K": [-393, -205, -70, null]}}, "conductivity_over_relaxation_time_1e18_per_ohm_m_s": {"300 K": [0.19, 1.7, 13, null], "600 K": [0.17, 1.7, 12, null], "900 K": [0.16, 1.6, 12, null]}, "conductivity_over_relaxation_time_by_axis_1e18_per_ohm_m_s": {"a": {"300 K": [0.19, 1.8, 13, null], "600 K": [0.18, 1.7, 13, null], "900 K": [0.17, 1.6, 12, null]}, "c": {"300 K": [0.18, 1.7, 12, null], "600 K": [0.17, 1.6, 12, null], "900 K": [0.16, 1.5, 12, null]}}, "fermi_level_above_the_conduction_band_bottom_eV": {"300 K": [0.0, 0.11, 0.44, null], "600 K": [-0.07, 0.08, 0.43, null], "900 K": [-0.16, 0.05, 0.42, null]}, "conductivity_mass_in_electron_masses": {"300 K": [0.15, 0.16, 0.22, null], "600 K": [0.16, 0.17, 0.23, null], "900 K": [0.17, 0.18, 0.23, null]}, "seebeck_mass_in_electron_masses": {"300 K": [0.14, 0.15, 0.17, null], "600 K": [0.15, 0.15, 0.17, null], "900 K": [0.15, 0.16, 0.17, null]}, "highest_power_factor_over_relaxation_time_1e10_W_per_m_K2_s": {"300 K": 1.5, "600 K": 4.1, "900 K": 7.3}, "doping_at_that_power_factor_per_cm3": {"300 K": 5e+18, "600 K": 1e+19, "900 K": 3e+19}, "seebeck_coefficient_at_that_power_factor_microvolt_per_K": {"300 K": -134, "600 K": -134, "900 K": -136}, "gap_of_these_bands_eV": 1.87}, "structure": {"cell": {"a": 5.789, "c": 11.845}, "sites": [["Mg", "2a", 0, 0, 0], ["Hg", "2b", 0, 0, 0.5], ["Zn", "4d", 0, 0.5, 0.25], ["Se", "8i", 0.2421, 0.2421, 0.1352]], "relaxed_in": "r²SCAN+rVV10", "starting_structure": "a calculated one from the Alexandria database"}, "ground_state": {"method": "r²SCAN+rVV10", "program": "dft", "energy_above_hull_meV_per_atom": 29, "magnetic_order": "none"}, "notes_on_the_results": {"notes": ["The bands are r²SCAN's, corrected by a fit to HSE06's own levels at 39 k-points. Near the edges the fit misses a point that is left out of it by about 1 meV, on average.", "The bands have a gap of 1.87 eV, against a gap of 1.38 eV in r²SCAN with spin–orbit coupling.", "Within 0.3 eV of their bottom, the conduction bands have minima at Γ (one valley).", "A null Seebeck coefficient at one doping is where the Fermi level would lie over 0.5 eV beyond the gap, which wasn't calculated."], "on_the_method": {"known_error": "In our only tests with gaps over 1 eV in r²SCAN, on three oxides and TiCoSb, whose gaps reach 2.2 eV, it fell short of all 14 measured coefficients, typically by a third."}}, "run_times": {"this_property": ["r²SCAN single point, 2 runs (8 atoms): 5 s (75 k-points) and 17 s (200 k-points) on 4 vCPUs (AMD EPYC).", "r²SCAN single point with band energies, 2 runs (8 atoms, 75 k-points): 11 s (bands at 3 k-points) and 13 s (bands at 49 k-points) on 4 vCPUs (AMD EPYC).", "r²SCAN+SOC single point with band energies, 3 runs (8 atoms, 75 k-points): from 16 s (bands at 27 k-points) to 30 s (bands at 62 k-points) on 16 vCPUs (AMD EPYC), summing to 65 s.", "r²SCAN+SOC single point with band energies, 2 runs (8 atoms, 75 k-points): 31 s (bands at 5 k-points) and 33 s (bands at 12 k-points) on 4 vCPUs (AMD EPYC).", "Gaussian-process model of a hybrid's correction to the bands, 3 runs: 1 s each on 4 vCPUs (Intel Xeon), summing to 3 s.", "HSE06+SOC single point with band energies, 2 runs (8 atoms, 16 k-points, light settings): 3.2 min (bands at 15 k-points) and 4.3 min (bands at 19 k-points) on 16 vCPUs (AMD EPYC).", "BoltzTraP2, band interpolation and Boltzmann transport (8 atoms, 10 bands, 93 irreducible k-points): 7 s on 4 vCPUs (Intel Xeon).", "BoltzTraP2, band interpolation and search for valleys (8 atoms, 10 bands, 93 irreducible k-points): 7 s on 4 vCPUs (Intel Xeon).", "Together these used 2.4 vCPU-hours."]}}